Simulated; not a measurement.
{"formula": "C15H17NO", "space_group": "P2_1", "property": "spin–orbit splittings at the band edges", "method": {"name": "r²SCAN with spin–orbit coupling", "program": "dft", "known_error": "In our tests on 11 semiconductors with no atom heavier than tellurium, r²SCAN's split-off energies were typically 5% under the measured ones (in Carrier and Wei, arXiv:cond-mat/0403409), while its gaps are usually too narrow, and its spin splittings have had only one test against measurement (Sakano et al., arXiv:1205.3005)."}, "notes": ["The bands, and so the gap, were made self-consistent with spin–orbit coupling, with no atom moved.", "Coordinates of k are in the reciprocal axes of the conventional cell.", "The remaining notes are on the crystal's structure and ground state.", "In a crystal of molecules, the gap in r²SCAN+rVV10 was typically 35 to 45% narrower than by G₀W₀ in our tests."], "values": {"r²SCAN_gap_without_the_coupling_eV": 3.88, "r²SCAN_gap_with_the_coupling_eV": 3.88, "valence_top_at": "zone-boundary point k = (0, 0, 0.5)", "conduction_bottom_at": "zone-boundary point k = (0.5, 0, 0)", "valence_spin_splitting_meV": 0, "valence_spin_splitting_coefficient_α_eV_Å": "under 0.05", "conduction_spin_splitting_meV": 0, "conduction_spin_splitting_coefficient_α_eV_Å": "under 0.05"}, "structure": {"cell": {"a": 8.413, "b": 5.717, "c": 13.063, "beta": 108.82}, "sites": [["C", "2a", 0.0099, -0.0092, 0.3972], ["C", "2a", 0.0315, 0.9908, 0.2857], ["C", "2a", 0.0894, 0.8008, 0.7834], ["C", "2a", 0.136, 0.3794, 0.0363], ["C", "2a", 0.1529, 0.549, 0.642], ["C", "2a", 0.1563, 0.5637, 0.7586], ["C", "2a", 0.2255, 0.3518, 0.2866], ["C", "2a", 0.2577, 0.457, 0.3877], ["C", "2a", 0.2944, 0.0101, 0.1139], ["C", "2a", 0.301, 0.2785, 0.1127], ["C", "2a", 0.3374, 0.376, 0.227], ["C", "2a", 0.404, 0.5832, 0.4344], ["C", "2a", 0.4365, 0.3493, 0.0642], ["C", "2a", 0.4857, 0.5, 0.2774], ["C", "2a", 0.4811, 0.1016, 0.6212], ["H", "2a", 0.0293, 0.35, 0.0643], ["H", "2a", 0.081, 0.8378, 0.2568], ["H", "2a", 0.0971, 0.9627, 0.4778], ["H", "2a", 0.109, 0.2981, 0.9568], ["H", "2a", 0.1486, 0.5678, 0.0277], ["H", "2a", 0.1644, 0.4379, 0.4284], ["H", "2a", 0.1899, 0.9449, 0.1376], ["H", "2a", 0.2487, 0.4685, 0.8226], ["H", "2a", 0.2497, 0.588, 0.6063], ["H", "2a", 0.2796, 0.9447, 0.0327], ["H", "2a", 0.3649, 0.1972, 0.586], ["H", "2a", 0.4106, 0.9384, 0.1697], ["H", "2a", 0.3992, 0.2854, 0.9811], ["H", "2a", 0.4294, 0.6651, 0.5129], ["H", "2a", 0.422, 0.0205, 0.7637], ["H", "2a", 0.4488, 0.5389, 0.0623], ["H", "2a", 0.4404, 0.7765, 0.8925], ["O", "2a", 0.1486, 0.9917, 0.8139], ["N", "2a", 0.0735, 0.2212, 0.2479]], "relaxed_in": "r²SCAN+rVV10", "starting_structure": "a measured one from the Crystallography Open Database"}, "ground_state": {"method": "r²SCAN+rVV10", "program": "dft", "energy_above_hull_meV_per_atom": 217, "magnetic_order": "none"}, "notes_on_the_results": {"notes": ["Without the coupling, neither edge is a threefold level that lies clear of the other bands, so no split-off energy is given.", "Spins at the valence edge: the band's two branches lie within 1 meV of each other. Near the zone-boundary point k = (0, 0, 0.5) they have no splitting that is linear in k, or one with a coefficient under 0.05 eV Å.", "Spins at the conduction edge: the band's two branches lie within 1 meV of each other. Near the zone-boundary point k = (0.5, 0, 0) they have no splitting that is linear in k, or one with a coefficient under 0.05 eV Å."]}, "run_times": {"this_property": ["r²SCAN single point, 2 runs (68 atoms): 13 s (18 k-points) and 25 s (80 k-points) on 16 vCPUs (AMD EPYC).", "r²SCAN single point with band energies, 3 runs (68 atoms, 18 k-points): from 15 s (bands at 11 k-points) to 30 s (bands at 33 k-points) on 16 vCPUs, summing to 74 s.", "r²SCAN+SOC single point with band energies (68 atoms, 18 k-points, with a search for the band edges over many further k-points): 2.1 min on 16 vCPUs (AMD EPYC).", "Together these used 63 vCPU-minutes."]}}